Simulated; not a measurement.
{"formula": "SiTe", "space_group": "C2", "property": "spin–orbit splittings at the band edges", "method": {"name": "r²SCAN with spin–orbit coupling", "program": "dft", "known_error": "In our tests on 11 semiconductors with no atom heavier than tellurium, r²SCAN's split-off energies were typically 5% under the measured ones (in Carrier and Wei, arXiv:cond-mat/0403409), while its gaps are usually too narrow, and its spin splittings have had only one test against measurement (Sakano et al., arXiv:1205.3005)."}, "notes": ["The bands, and so the gap, were made self-consistent with spin–orbit coupling, with no atom moved.", "Coordinates of k are in the reciprocal axes of the conventional cell.", "The remaining notes are on the crystal's structure and ground state.", "Without spin–orbit coupling, a narrow gap in r²SCAN+rVV10 of a compound of Sb, Te, Hg or Tl can be too wide as well as too narrow."], "caution": "The crystal's structure or ground state is in some doubt; see the notes after the results.", "values": {"r²SCAN_gap_without_the_coupling_eV": 0.59, "r²SCAN_gap_with_the_coupling_eV": 0.53, "valence_top_at": "near k = (1, 0.1, −0.5)", "conduction_bottom_at": "near k = (0.47, 0, −0.56)", "valence_spin_splitting_meV": 0, "conduction_spin_splitting_meV": 68}, "measured": ["Measured on SiTe (amorphous): optical gap 1.24 eV (mobility edge to mobility edge transition, pump-probe reflectivity)."], "structure": {"cell": {"a": 8.525, "b": 4.097, "c": 7.482, "beta": 109.34}, "sites": [["Si", "4c", 0.1798, 0, 0.4995], ["Te", "4c", 0.0826, 0.9346, 0.7833]], "relaxed_in": "r²SCAN+rVV10", "starting_structure": "a calculated one from the Alexandria database"}, "ground_state": {"method": "r²SCAN+rVV10", "program": "dft", "energy_above_hull_meV_per_atom": 112, "magnetic_order": "none"}, "notes_on_the_results": {"notes": ["Without the coupling, neither edge is a threefold level that lies clear of the other bands, so no split-off energy is given.", "Spins at the valence edge: the band's two branches lie within 1 meV of each other. The edge lies 0.153 Å⁻¹ from the zone-boundary point k = (1, 0, −0.5), where time reversal makes them meet, and 220 meV higher than the band there. That is more than the splitting, so the edge has been moved by something else, and no linear coefficient describes it. Close to that point the band's branches part by 2αk, with α of 0.14 eV Å roughly along [2 0 −1] and next to nothing across it, which doesn't count as the edge's.", "Spins at the conduction edge: the band's two branches lie 68 meV apart, with their spins roughly along [1 0 3]. The edge is a valley away from the k-points at which time reversal makes them meet, so it has no linear coefficient. Of such points the band comes nearest to the edge at the zone-boundary point k = (0, 0, 0.5), 222 meV higher, near which its branches part by 2αk, with α of 0.14 eV Å roughly along [3 0 −1], 0.08 roughly along [1 0 2], and next to nothing at right angles to both.", "The remaining notes are on the crystal's structure and ground state.", "Another structure of this formula, one from Alexandria in space group Cmc2_1, lies 54 meV per atom below the crystal."]}, "run_times": {"this_property": ["r²SCAN single point, 2 runs (4 atoms): 6 s (72 k-points) and 11 s (324 k-points) on 4 vCPUs (AMD EPYC).", "r²SCAN single point with band energies, 3 runs (4 atoms, 192 k-points): from 11 s (bands at 10 k-points) to 29 s (bands at 285 k-points) on 4 vCPUs (AMD EPYC), summing to 52 s.", "r²SCAN+SOC single point with band energies (4 atoms, 120 k-points, with a search for the band edges over many further k-points): 14 s on 16 vCPUs (AMD EPYC).", "Together these used 8.3 vCPU-minutes."]}}